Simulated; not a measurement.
{"formula": "Ti2InAl", "space_group": "P4/mmm", "property": "magnetic ground state among collinear orders", "method": {"name": "r²SCAN", "program": "dft", "known_error": "On metals with no moment on V to Ni or in an f shell in our tests, it told rightly whether a magnet has a net moment or is an antiferromagnet in 4 of 7, gave moments to 7 of 18 that have no magnetic order, and made weak magnets' moments several times too large. Its competing phases and elements may have used any of our builds. Put on one zero, their energies agreed within 0.13 meV per atom in nine of ten, but about one magnetic run in fifty ended in another state."}, "notes": ["The moments are spins alone, and a site's is that within a sphere whose radius is about 0.4 of its atom's shortest bond."], "caution": "Some of these results are doubtful; see the notes after them.", "structure": {"cell": {"a": 2.895, "c": 8.34}, "sites": [["Ti", "2g", 0, 0, 0.2694], ["In", "1c", 0.5, 0.5, 0], ["Al", "1d", 0.5, 0.5, 0.5]], "relaxed_in": "r²SCAN", "starting_structure": "a calculated one from the Open Quantum Materials Database"}, "values": {"magnetic_order": "antiferromagnetic", "kind_of_order_is_decided_in_this_method": false, "net_moment_μB_per_formula_unit": 0.0, "site_moments_μB": {"Ti": [0.36, -0.36]}, "list_of_orders": [{"order": "the ground state's order (spins opposed in all of the Ti–Ti pairs at 2.90 Å and all at 4.49 Å)", "energy_meV_per_magnetic_atom": -3.0}, {"order": "spins opposed in all of the Ti–Ti pairs at 2.90 Å and none at 4.49 Å (0.2 μB on Ti)", "energy_meV_per_magnetic_atom": -0.8}, {"order": "parallel spins", "energy_meV_per_magnetic_atom": -0.5}, {"order": "no moments", "energy_meV_per_magnetic_atom": 0}]}, "ground_state": {"method": "r²SCAN", "program": "dft", "energy_above_hull_meV_per_atom": 0}, "notes_on_the_results": {"notes": ["By their coarse meshes of k-points, the list's energies can be several meV off.", "The magnetic order is undecided, since the lowest states are too close to rank with confidence. One of them has a net moment of 0.7 μB per formula unit, and the values are for another. Spins are opposed in all of the Ti–Ti pairs at 2.90 Å and in all at 3.85 Å. The spins form alternating (112) layers, 1.8 Å apart. Only some starts reach its moments, and DFT often gives such a metal moments that the real one lacks, so this one's may not be real.", "This is the lowest state found from 15 collinear starts. The list's distances and energies, per Ti, are from rougher runs with fewer k-points, on the structure relaxed from parallel spins. With the full k-points, and relaxed only where that promised a gain, this state lies 2.5 meV per Ti below the state without moments. Relaxing this order promised next to no gain, so its structure is the one to which the parallel start relaxed."]}}